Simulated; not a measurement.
{"formula": "SnS", "space_group": "Pnma", "property": "relaxed structure and ground state", "method": {"name": "HSEsol", "program": "dft", "in_general": "The crystal is relaxed with density functional theory in a plane-wave PAW code, using HSEsol, a hybrid of PBEsol with a quarter of exact exchange at short range, with spin. DFT starts from a learned potential's guess (PET-MAD or PET-OMat) where that lies near the starting structure, and from the starting structure too where the guess goes far. A few collinear magnetic orders are tried wherever a moment survives, and the relaxation keeps the starting symmetry unless such an order lowers it. All this is at 0 K, for perfectly ordered crystals, without zero-point energy, spin–orbit coupling, a Hubbard U or long-range dispersion forces. Here r²SCAN relaxes each crystal first and searches its magnetic orders. HSEsol then relaxes it again on a coarser k-mesh, and its energy is corrected to the usual mesh by the change that r²SCAN shows between the two. In HSE06, where we tested it, that leaves an error of about 2 meV per atom in an insulator, and up to 20 in a metal. Where both functionals give a crystal no moments and a gap of over 0.15 eV, and r²SCAN shows that the coarser mesh displaces its structure, that is corrected in the same way.", "caveats": ["HSEsol keeps HSE06's screening length, which HSE06's authors chose partly by its agreement with 13 solids' measured band gaps, and this crystal may have been among them."]}, "values": {"volume_Å3_per_atom": 23.74, "density_g_per_cm3": 5.27, "formation_energy_eV_per_atom": -0.468, "band_gap_eV": 1.05, "least_direct_gap_eV": 1.32, "magnetic_order": "none"}, "structure": {"cell": {"a": 11.064, "b": 3.941, "c": 4.356}, "sites": [["Sn", "4c", 0.1183, 0.25, 0.1264], ["S", "4c", 0.3507, 0.25, 0.0182]], "relaxed_in": "HSEsol", "starting_structure": "a measured one from the Crystallography Open Database", "before_relaxation": {"space_group": "Pnma", "cell": {"a": 11.2, "b": 3.987, "c": 4.334}, "sites": [["Sn", "4c", 0.1194, 0.25, 0.1198], ["S", "4c", 0.3508, 0.25, 0.0207]]}}, "measured": ["Measured at an unlisted temperature: a = 11.200 Å, b = 3.987 Å and c = 4.334 Å (Zeitschrift für Kristallographie 148, 295, 1978; COD 8104281). The relaxed volume is 1.9% smaller. In the measured cell, the relaxed fractional coordinates put every atom within 0.04 Å of its measured place."], "notes_on_the_results": {"notes": ["Relaxed SnS: space group Pnma, 8 atoms in the primitive cell, 23.74 Å³ per atom, 5.27 g/cm³", "Neighbours: Sn has 6 S (3 at 2.61 to 2.63 and 3 at 3.32 to 3.34 Å) [SnS₃ trigonal pyramid]. S has 6 Sn (3 at 2.61 to 2.63 and 3 at 3.32 to 3.34 Å). The shortest Sn–Sn distance is 3.46 Å.", "The strongest bonds, judged by their lengths, form layers, and the shortest contact between those is Sn–S at 3.34 Å.", "Formation energy: −0.468 eV per atom, from grey Sn (space group Fd-3m) and orthorhombic S₈ (space group Fddd).", "Magnetism: no moments.", "r²SCAN had relaxed the crystal to 25.53 Å³ per atom.", "Band gap (HSEsol): 1.05 eV, indirect, from a point near k = (0, 0, 0.45) to a point near k = (0, 0.31, 0). The least direct gap is 1.32 eV, at a point near k = (0, 0.3, 0). On this structure r²SCAN's gap is 0.92 eV, and its least direct gap is 1.19 eV. Here k is in the reciprocal axes of the conventional cell."]}, "run_times": {"this_calculation": ["r²SCAN single point, 5 runs (8 atoms): from 6 s (36 k-points) to 32 s (50 k-points, spin-polarised) on 4 vCPUs (AMD EPYC), summing to 74 s.", "r²SCAN relaxation, 2 runs (8 atoms): 39 s (36 k-points, 8 steps) and 57 s (50 k-points, 9 steps) on 4 vCPUs (AMD EPYC).", "r²SCAN relaxation, 2 runs (8 atoms): 28 s (256 k-points, 13 steps) and 45 s (192 k-points, 8 steps) on 16 vCPUs (AMD EPYC).", "HSEsol relaxation, 2 runs (8 atoms): 2.1 min (36 k-points, 8 steps) and 4.7 min (24 k-points, 9 steps) on 16 vCPUs (AMD EPYC).", "HSEsol single point (8 atoms, 36 k-points): 30 s on 16 vCPUs (Intel Xeon).", "r²SCAN single point with band energies, 4 runs (8 atoms, 50 k-points): from 6 s (bands at 17 k-points) to 16 s (bands at 84 k-points) on 4 vCPUs (AMD EPYC), summing to 38 s.", "HSEsol single point with band energies (8 atoms, 108 k-points, bands at 9 k-points): 4.1 min on 16 vCPUs (Intel Xeon).", "Together these used 3.6 vCPU-hours."]}}